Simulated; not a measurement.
{"formula": "KPuO(PO4)", "space_group": "C2/c", "property": "refractive index and optical absorption", "method": {"name": "r²SCAN by independent particles, moved to HSE06's gap, without excitons, local fields, phonons or spin–orbit coupling", "program": "dft", "known_error": "We have no test on magnets, and in our tests on 54 other crystals with direct gaps over 1.2 eV, it missed the refractive index measured below the gap by 3% on average."}, "notes": ["Spin–orbit coupling, which is left out, splits a partly filled f shell, and may change the gap and this spectrum markedly.", "The onsets share the error of HSE06's gap. We have no test on such magnets, and in our tests on four magnetic dioxides of actinides HSE06 missed the measured gap by 0.3 eV on average.", "The remaining notes are on the crystal's structure and ground state.", "A partly filled 5f shell has several states in r²SCAN, and a calculation can end in one that is up to 0.1 eV per atom above the lowest, with another gap and another ranking of the magnetic orders.", "r²SCAN puts the filled 5f levels of plutonium too high and the empty ones too low, so the real gap may be much wider than r²SCAN's, as it was by 1.5 to 2 eV in our tests of three dioxides.", "With spin–orbit coupling a gap in r²SCAN is usually too narrow, so it needn't be nearer the real one than the gap without.", "r²SCAN can choose the wrong magnetic order, or give one to a crystal that really has none."], "caution": "Some of these results are doubtful; see the notes after them.", "values": {"refractive_index_at_long_wavelengths": 1.81, "electronic_permittivity": 3.29, "refractive_index_at_589_nm": 1.88, "refractive_index_at_589_nm_by_polarisation": {"perpendicular to the bc plane": 1.7, "along b": 1.76, "along c": 2.16}, "birefringence_at_long_wavelengths": 0.341, "birefringence_at_589_nm": 0.459, "abbe_number": null, "onset_of_direct_absorption_at_1_per_μm_eV": 3.09, "onset_above_band_gap_eV": 0.39, "onset_of_direct_absorption_at_10_per_μm_eV": 3.22, "direct_absorption_at_589_nm_per_μm": 0, "efficiency_of_an_ideal_solar_cell_0.5_μm_thick_by_direct_absorption_percent": 3.5}, "structure": {"cell": {"a": 7.24, "b": 9.564, "c": 7.819, "beta": 115.17}, "sites": [["K", "4e", 0, 0.3388, 0.25], ["Pu", "4a", 0, 0, 0], ["P", "4e", 0, 0.6854, 0.25], ["O", "4e", 0, 0.0719, 0.25], ["O", "8f", 0.0839, 0.221, 0.6368], ["O", "8f", 0.1706, 0.4105, 0.887]], "relaxed_in": "r²SCAN", "starting_structure": "a calculated one from the Alexandria database"}, "ground_state": {"method": "r²SCAN", "program": "dft", "energy_above_hull_meV_per_atom": 22, "magnetic_order": "ferromagnetic", "kind_of_order_is_decided_in_this_method": false}, "notes_on_the_results": {"notes": ["Every transition is moved up by 1.79 eV, which makes the least direct gap 2.74 eV, as in HSE06. The band gap in HSE06 is 2.70 eV, and without phonons nothing is absorbed between the two.", "The transition across r²SCAN's least direct gap, at Γ, is forbidden or nearly so: its Kane energy 2|p|²/m is under 0.01 eV. No transition at that point up to 3.0 eV higher has a mean Kane energy of 1 eV.", "Direct absorption that is under 1 per μm, but can still matter in a thick piece, begins at the least direct gap of 2.74 eV.", "Some polarisation reaches 1 per μm at 3.05 eV, and at 3.35 eV all of them do, a spread of 0.30 eV. The first polarisation lies at 3° from c and the last perpendicular to the bc plane, 86° apart.", "Up to 10 eV, the mean ε₂, smoothed by 0.1 eV, has peaks of 2.4 at 3.3 eV, 1.4 at 3.9 eV and 2.5 at 7.5 eV.", "The mean index rises by 0.0755 from 656 to 486 nm, for an Abbe number of 11.7, which doesn't count, since the crystal absorbs at or near those wavelengths.", "Sunlight (AM1.5G) offers 4.0 mA/cm² above the band gap of 2.70 eV, of which a film 500 nm thick on a mirror, with no reflection at its front, absorbs 1.6. With only the radiative loss of a perfect absorber with that gap, a film's efficiency would be 3.5%. That is as uncertain as the absorption near the edge.", "The shift exceeds the gap that it corrects, so the strength of the absorption near the edge is uncertain. Where that absorption is strong, the index is uncertain too, even at long wavelengths. In a magnet one shift for all transitions is crude, and those within an ion's own shell, which colour many such crystals, are missing. Local fields, which are strong in a molecule or a molecular ion, would lower the index most along its bonds, and can halve the birefringence. With Pu, spin–orbit coupling could lower the edge by anything from almost nothing to about 1.2 eV, and no value from this spectrum is corrected for that. If p, d or f levels of Pu form a band edge, spin–orbit coupling mixes them, which can brighten a weak or forbidden transition, though not one that parity forbids, and can shrink the spread between polarisations. r²SCAN misplaces the f levels of Pu, so the transitions from or to them are unreliable.", "The remaining notes are on the crystal's structure and ground state.", "The ground state's moments on plutonium are the spins alone, without the orbital moments that spin–orbit coupling brings. The real moments on plutonium, and their order, may be quite different, or they may vanish.", "The magnetic order is undecided, since the lowest states are too close to rank with confidence."]}, "run_times": {"this_property": ["HSE06 single point with band energies, 2 runs (16 atoms, 30 k-points, bands at 5 k-points, spin-polarised): 3.8 to 7.7 min each on 16 vCPUs (Intel Xeon).", "PBEsol+U single point, 2 runs (16 atoms, 12 k-points, spin-polarised): 16 to 29 s each on 4 vCPUs (Intel Xeon).", "PBEsol+U search for the lowest filling of the orbitals (16 atoms, 12 k-points, spin-polarised, light settings): 90 s on 4 vCPUs (Intel Xeon).", "r²SCAN single point with independent-particle optics, 2 runs (16 atoms, 192 k-points, spin-polarised): 93 s (1 k-point for the optics, 46 empty bands) and 10 min (76 empty bands, k·p interpolation between the k-points) on 16 vCPUs (Intel Xeon).", "Together these used 6.4 vCPU-hours."]}}